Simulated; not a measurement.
{"formula": "KNaV2O6", "space_group": "C2/c", "property": "large polarons", "method": {"name": "r²SCAN, by Fröhlich's model and Feynman's solution of it, from the band masses, the Born charges and the vibrations at Γ", "program": "dft", "known_error": "In our tests on six simple semiconductors and halides, the electrons' coupling lay within 20% of the value that follows from measurements in five (listed by Devreese, arXiv:cond-mat/0004497) and was half of it in CuCl (whose measured phonon we took from memory), and holes, edges of d or f bands and compounds of Pb, Bi or Po weren't tested."}, "notes": ["Masses are in electron masses, at the polar phonons' energy from each band edge, and α is the Fröhlich coupling. The model leaves out short-range forces, which can trap a carrier whatever its α.", "Here k is in the reciprocal vectors of the cell that is given.", "The remaining notes are on the crystal's structure and ground state.", "In a chromate or an alkali metal's vanadate, the gap in r²SCAN can be too wide, as four were by 15 to 23% in our tests."], "values": {"electron_frohlich_coupling": null, "electron_polaron_binding_meV": null, "electron_polaron_mass_m_e": null, "hole_frohlich_coupling": null, "hole_polaron_binding_meV": null, "hole_polaron_mass_m_e": null, "mean_longitudinal_polar_phonon_meV": 53}, "structure": {"cell": {"a": 10.572, "b": 10.009, "c": 5.797, "beta": 104.45}, "sites": [["K", "4e", 0, 0.1962, 0.25], ["Na", "4e", 0, 0.5945, 0.25], ["V", "8f", 0.214, 0.0857, 0.7788], ["O", "8f", 0.1254, 0.4137, 0.1497], ["O", "8f", 0.153, 0.0148, 0.0161], ["O", "8f", 0.1562, 0.2367, 0.7154]], "relaxed_in": "r²SCAN", "starting_structure": "a measured one from the Crystallography Open Database"}, "ground_state": {"method": "r²SCAN", "program": "dft", "energy_above_hull_meV_per_atom": 0, "magnetic_order": "none"}, "notes_on_the_results": {"notes": ["ε∞ is 3.09 and ε₀ is 6.70, and 1/ε∞ − 1/ε₀, as a mean over directions, is 0.173. The longitudinal polar modes that screen most lie between 19 and 125 meV. One mean stands for them only roughly.", "Electrons, at a point near k = (0.67, 0, −0.33): the conductivity mass is 4.9, and α uses ⟨√m⟩² = 8.6. Summed over the polar modes, α is 9.12, and with a mean phonon of 51 meV the length √(ħ/2mω) is 2.9 Å. The polaron is bound by 602 meV, and its mass is 300. By direction and band, the masses run from about 4.4 to 18 or more, so one mass stands for them only roughly. The polaron's binding and mass are unsure, since so strongly coupled a carrier may well trap itself and hop, which a large polaron's model doesn't describe. None of these numbers for the electrons counts as a value, since their band is so far from a parabola that the fitted conductivity mass may be far too light, and since in r²SCAN another valley at Γ, or a flat stretch of the band, lies within 0.05 eV of their edge, and the model leaves that out.", "Holes, at Γ: the conductivity mass is 8.6, and α uses ⟨√m⟩² = 11, over 2 bands. Summed over the polar modes, α is 9.55, and with a mean phonon of 56 meV the length √(ħ/2mω) is 2.5 Å. The polaron is bound by 697 meV, and its mass is 3200. With the band's anisotropy, the coupling is taken to add to the polaron's mass as α = 12.71 would in a round band. The bands' mixing, which is left out, would make the polaron heavier. By direction and band, the masses run from about 3.6 to 48 or more, so one mass stands for them only roughly. The polaron's binding and mass are unsure, since so strongly coupled a carrier may well trap itself and hop, which a large polaron's model doesn't describe. None of these numbers for the holes counts as a value, since in r²SCAN another valley at a point near k = (0.9, 0, −0.5), or a flat stretch of the band, lies within 0.05 eV of their edge, and the model leaves that out."]}, "run_times": {"this_property": ["r²SCAN DFPT Γ-point phonons, permittivity and Born charges with their ground state (20 atoms, 36 k-points, further k-points of its own for the field's response): 34 s on 16 vCPUs (AMD EPYC).", "r²SCAN single point with band energies, 4 runs (20 atoms, 36 k-points): from 8 s (bands at 34 k-points) to 18 s (bands at 196 k-points) on 16 vCPUs (AMD EPYC), summing to 46 s.", "r²SCAN single point with band energies, 3 runs (20 atoms, 36 k-points): from 12 s (bands at 5 k-points) to 14 s (bands at 15 k-points) on 4 vCPUs (AMD EPYC), summing to 38 s.", "Together these used 24 vCPU-minutes."]}}